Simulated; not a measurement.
{"formula": "NiI2", "space_group": "R-3m", "property": "the electronic and static permittivities, Born charges and optical vibrations at Γ", "method": {"name": "the dielectric response, starting from the crystal as relaxed in r²SCAN+D3", "program": "our DFT code", "run_in": "r²SCAN+D3, with HSE06's ε∞", "by_quantity": ["birefringence: HSE06, on the structure from r²SCAN+D3, of the electrons alone, at long wavelengths; in size", "electronic permittivity: HSE06, on the structure from r²SCAN+D3", "refractive index: HSE06, on the structure from r²SCAN+D3, of the electrons alone, at long wavelengths"], "in_general": "Perturbation theory gives the electronic permittivity and, except in most magnets, the Born charges. Where it can't take the ground state's functional, another stands in. Harmonic vibrations give the ions' part. Against measurements, r²SCAN's electronic permittivity was typically 5% off (HSE06's 2%), at worst 31% high or 66% low, and the top frequency 3%. Across 120 crystals, r²SCAN's static permittivity was typically 4% off below 20, and 21% above. Our DFT code gives the electrons' response and force constants. A repeat uses VASP. Our own scripts take slopes where runs give only forces or Berry phases, impose symmetry and sum rules, find the modes, and apply Gonze and Lee's formulas."}, "caution": "Some of these results are doubtful; see the notes after them.", "structure": {"cell": {"a": 3.932, "c": 19.763}, "sites": [["Ni", "3a", 0, 0, 0], ["I", "6c", 0, 0, 0.2559]], "relaxed_in": "r²SCAN+D3", "starting_structure": "a calculated one from the Materials Project"}, "values": {"electronic_permittivity": "5.6 (in HSE06, on the structure from r²SCAN+D3)", "static_permittivity": 7.0, "refractive_index": "2.366 (in HSE06, on the structure from r²SCAN+D3)", "birefringence": "0.329 (in HSE06, on the structure from r²SCAN+D3)", "lowest_optical_vibration_at_Γ_in_cm⁻¹": "77 (in r²SCAN+D3)", "highest_vibration_at_Γ_without_the_longitudinal_shift_in_cm⁻¹": "178 (in r²SCAN+D3)", "highest_vibration_at_Γ_with_the_longitudinal_shift_in_cm⁻¹": 182}, "notes_on_the_results": {"notes": ["Our DFT code calculated the vibrations at Γ and the Born charges in r²SCAN+D3, from the forces and the Berry phases with atoms moved, for the relaxed crystal, in its magnetic order. Perturbation theory here doesn't take that functional with spin, so the electronic permittivity is HSE06's, on the same structure. The field's k-mesh was a little too coarse. So the response is corrected by half of the change that PBEsol+U shows from that mesh to a converged one, since HSE06's electronic permittivity changed by about that share in our tests. Uncorrected, its mean is 5.56. In our tests HSE06's electronic permittivity was 5% below the measured one in MnO, and 7 to 25% below PBEsol+U's in four oxides.", "Electronic permittivity ε∞, with the ions held: 6.11 in the plane of a and b and 4.59 along c, with a mean of 5.60. Well below the gap and above the vibrations, the mean gives a refractive index of 2.366, and the birefringence is 0.329, with the lower index for a field along c.", "Born charges in e, as means over directions: Ni +1.57 (principal values +0.77, +1.96 and +1.96), I −0.78 (principal values −0.98, −0.98 and −0.38).", "Static permittivity, with the ions free and the cell held: 8.11 in the plane of a and b and 4.81 along c, with a mean of 7.01. Of the 1.41 that the ions add to the mean, 1.34 comes from the vibration at 150 cm⁻¹ (kinetic energy 81% Ni and 19% I). The polar vibrations' mean frequency, weighted by what each adds and taken over inverse squares, is 151 cm⁻¹.", "Optical vibrations at Γ, without the longitudinal shift, in cm⁻¹: 77 (×2), 129, 150* (×2), 178*. Those marked * are infrared-active. The lowest one's kinetic energy is 100% I, and the highest one's 81% Ni and 19% I. With the field that a long polar wave brings, the highest frequency in any direction is 182 cm⁻¹.", "For comparison, the crystal was relaxed again and calculated wholly in PBEsol, with a U of 6.2 eV on Ni, without dispersion forces. Its volume there is 0.7% larger. That gives a mean electronic permittivity of 6.47 and a static one of 7.86, with the lowest vibration at 68 cm⁻¹."], "on_the_method": {"caveats": ["Our DFT code calculated the vibrations at Γ and the Born charges in r²SCAN+D3, from the forces and the Berry phases with atoms moved, for the relaxed crystal, in its magnetic order. Perturbation theory here doesn't take that functional with spin, so the electronic permittivity is HSE06's, on the same structure. The field's k-mesh was a little too coarse. So the response is corrected by half of the change that PBEsol+U shows from that mesh to a converged one, since HSE06's electronic permittivity changed by about that share in our tests. Uncorrected, its mean is 5.56. In our tests HSE06's electronic permittivity was 5% below the measured one in MnO, and 7 to 25% below PBEsol+U's in four oxides."]}}, "run_times": {"this_calculation": ["Our DFT code, r²SCAN+D3 finite-difference Γ-point phonons with their ground state (6 atoms, 128 k-points, spin-polarised): 40 s on 16 vCPUs (AMD EPYC).", "Our DFT code, r²SCAN+D3 single point with Berry-phase polarisation, 4 runs (6 atoms, 10×10×10 k-mesh, spin-polarised): 31 s to 2.4 min each on 16 vCPUs (AMD EPYC), summing to 6.6 min.", "Our DFT code, HSE06 single point (6 atoms, 64 k-points, spin-polarised): 43 s on 16 vCPUs (AMD EPYC).", "Our DFT code, HSE06 DFPT permittivity and Born charges with their ground state (6 atoms, 64 k-points, spin-polarised): 10 min on 32 vCPUs (AMD EPYC).", "Our DFT code, PBEsol+U single point, 2 runs (6 atoms, spin-polarised): 4 s (64 k-points) and 10 s (256 k-points) on 4 vCPUs (AMD EPYC).", "Our DFT code, PBEsol+U single point with band energies, 8 runs (6 atoms, 256 k-points, spin-polarised): from 9 s (bands at 12 k-points) to 16 s (bands at 50 k-points) on 4 vCPUs (AMD EPYC), summing to 99 s.", "Our DFT code, PBEsol+U DFPT permittivity and Born charges with their ground state (6 atoms, 64 k-points, spin-polarised): 98 s on 4 vCPUs (AMD EPYC).", "Our DFT code, PBEsol+U DFPT permittivity and Born charges with their ground state (6 atoms, 128 k-points, 128-point k-mesh for the field's response in a reduced basis, spin-polarised): 69 s on 16 vCPUs (AMD EPYC).", "Our DFT code, PBEsol+U relaxation, 2 runs (6 atoms, spin-polarised): 20 s (256 k-points, 3 steps) and 36 s (64 k-points, 7 steps) on 4 vCPUs (AMD EPYC).", "Our DFT code, PBEsol+U DFPT Γ-point phonons, permittivity and Born charges with their ground state (6 atoms, 128 k-points, 128-point k-mesh for the field's response in a reduced basis, spin-polarised): 4.0 min on 16 vCPUs (AMD EPYC).", "Together these used 9.2 vCPU-hours."]}}